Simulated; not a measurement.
{"material": "amorphous SiO₂/largely crystalline HfO₂ with an oxide layer of 50% Be and 50% Tm", "family": "dipole layers between amorphous silica and largely crystalline hafnia", "design": {"dopant": "Be", "codopant": "Tm", "share": 50}, "added_cations_1e14_per_cm2": {"Be": 3.63, "Tm": 3.63}, "method": "Learned potentials made this structure. NEP89 quenched the two films, and PET-MAD relaxed them, and then, with every mass set to 25 u, melted the middle of the stack at 5000 K, held it at 3200 K for 4.5 ps, cooled it to 1400 K in 9 ps and then to 100 K, and relaxed it. r²SCAN in our DFT code at 500 eV (PAW, Γ point, dipole correction) then relaxed it for up to 12 steps, towards 0.12 eV/Å. Atoms tagged 0 stayed where the potentials put them, and those tagged 2 moved as one body. The undoped stacks' and crystalline oxides' values were calculated beforehand in our DFT code, with the same PAW files. A threshold shift is the vacuum step of a blank, which is the same stack with a layer of HfO₂, less this stack's. The learned potential is poor for open 4f shells, so it melted Lu in place of Tm, and only the DFT relaxation tells the two apart. There Tm is trivalent, with its 4f electrons held in the core, so their levels are left out of the gap.", "check_against_measurements": "This method missed its check: for six elements, differences between mean shifts were 0.32 V off, where 0.25 was allowed and predicting no change gives 0.44. That supports a large change's direction, and not its size. The other quantities are unchecked. No measured shift was compared for Be. No measured shift was compared for Tm.", "limits": "There is no silicon channel, gate metal or fixed charge, and the layer was put at the interface by hand. The potentials have no explicit long-range electrostatics. PET-MAD's energies favour large dipoles more than r²SCAN's do, so it probably exaggerates differences between layers. The slab's free faces can set its gap. The melt's height is fixed by an assumed volume for each oxide, which the added thickness mostly repeats.", "note": "This is one small glass. Its step scatters from glass to glass by 0.6 to 1.2 V, depending on the layer, so only the mean of many is a prediction. A state's shares are as our DFT code divides it among the atoms, and another division would give other shares.", "caution": "Some of these results are doubtful; see the notes after them.", "zero_of_the_shifts": "The blank only adds HfO₂ to HfO₂, which should shift nothing, yet its vacuum step lies 0.26 ± 0.05 V from that of the stack with no layer, for an unknown cause. So the zero of these shifts is unsure by about that much, and those from the blank were mostly more negative than the measured ones. This layer's mean shift is negative from the blank and positive from the stack with no layer, so the calculation doesn't show which way it moves a threshold.", "threshold_shift_of_all_cells_V": {"mean": -0.06, "standard_error": 0.083, "cells": 127, "mean_from_the_stack_with_no_layer": 0.203}, "r2SCAN": {"vacuum_step_hafnia_less_silica_eV": -1.104, "slab_gap_eV": 4.352, "highest_filled_state_shares": {"O": 0.95, "Si": 0.0, "Hf": 0.05, "Tm": 0.0, "Be": 0.0}, "lowest_empty_state_shares": {"O": 0.41, "Si": 0.0, "Hf": 0.57, "Tm": 0.01, "Be": 0.0}, "threshold_shift_V": -0.791, "largest_force_left_eV_per_angstrom": 0.08, "dopants": {"Be": {"effective_coordination_number": 3.24, "oxygen_bond_angstrom": 1.592, "share_of_its_oxygens_on_Si": 0.67, "share_of_its_oxygens_on_Hf": 0.33}, "Tm": {"effective_coordination_number": 5.17, "oxygen_bond_angstrom": 2.184, "share_of_its_oxygens_on_Si": 0.68, "share_of_its_oxygens_on_Hf": 0.41}}, "Si_O_Si_bridges": 40, "oxygens_on_one_Si": 17, "O_O_bonds": 0}, "structure_from_the_learned_potentials": {"cell_angstrom": [10.5, 10.5, 28.0], "elements": "O O O O Si Si O Si Si Si Si O O Si O O O O Si O O O Si O O O Si Si O Si Si Si Si O O O O Si O O O Si O Si O O O O Si O O O O O O Si Si O Si O O O O O Si O O O O Si O O Hf O O O O O O O O O O O O O O Hf O Hf O Hf O O Hf O O O O O Hf Hf O Hf O O O O O Hf O Hf Hf Hf O Hf O Hf O Hf O O O O O O Hf Hf Hf O Hf O O O Hf Hf Hf O O O O Hf Hf O O O O Tm Be O O O O Be O O Be Tm Tm Tm O Be", "tags": "111001101011111101001001001001000101011101111011100000110100111010100101112111121122211222112212121121212222222112221212121211122212112121121112111111111111111111", "positions_angstrom": [[1.329, 3.297, 10.407], [1.792, 7.276, 13.164], [10.482, 0.959, 14.301], [1.158, 9.436, 7.114], [10.282, 9.322, 7.921], [6.795, 3.349, 14.092], [2.794, 0.836, 17.159], [3.871, 9.848, 6.429], [1.855, 3.701, 13.951], [7.702, 5.45, 6.38], [3.641, 0.294, 9.304], [5.926, 5.709, 10.908], [2.912, 4.895, 14.213], [8.455, 6.951, 11.76], [3.468, 9.423, 12.776], [3.824, 1.676, 14.478], [6.388, 6.367, 6.181], [10.389, 9.61, 9.497], [8.786, 3.986, 8.773], [4.925, 8.612, 6.259], [10.178, 4.739, 9.078], [4.45, 1.598, 8.75], [5.206, 7.167, 6.942], [0.596, 0.393, 11.864], [5.641, 7.363, 8.507], [8.546, 9.056, 5.341], [2.982, 8.306, 13.928], [4.771, 2.083, 7.237], [7.656, 3.997, 5.646], [1.182, 4.704, 9.712], [1.164, 9.407, 5.503], [3.706, 4.853, 7.837], [9.131, 0.048, 5.744], [4.833, 4.62, 8.922], [3.899, 6.18, 6.901], [8.012, 3.55, 10.14], [9.299, 10.493, 7.373], [8.5, 3.713, 12.234], [7.759, 7.788, 12.977], [1.451, 2.906, 15.342], [9.624, 7.906, 7.46], [1.034, 10.041, 10.556], [1.39, 5.939, 10.8], [7.487, 9.346, 13.388], [5.075, 8.069, 10.974], [0.422, 7.996, 5.094], [4.53, 0.013, 10.64], [7.665, 7.413, 10.395], [6.054, 7.086, 10.102], [3.931, 3.467, 7.005], [6.352, 2.299, 7.105], [4.395, 0.877, 6.194], [0.125, 0.099, 5.037], [2.744, 9.601, 5.244], [6.064, 9.802, 12.731], [4.817, 9.409, 11.792], [9.46, 7.758, 5.824], [9.99, 7.486, 11.748], [7.792, 2.586, 6.451], [8.871, 6.288, 5.604], [9.683, 2.592, 12.06], [6.022, 4.516, 14.836], [8.604, 5.334, 12.035], [8.246, 1.367, 5.461], [5.062, 1.225, 15.361], [8.867, 2.793, 7.662], [2.284, 9.312, 15.006], [2.251, 5.004, 8.536], [7.91, 5.144, 7.986], [1.076, 7.273, 11.619], [3.472, 9.816, 8.017], [1.705, 8.608, 10.958], [1.936, 2.674, 17.351], [3.05, 7.542, 17.031], [1.437, 9.478, 22.96], [2.137, 0.48, 9.832], [8.012, 7.942, 17.518], [8.353, 2.499, 19.295], [5.737, 9.944, 18.302], [6.68, 5.98, 22.963], [2.922, 9.72, 19.114], [3.209, 4.385, 17.134], [1.752, 7.728, 21.143], [9.495, 9.483, 22.91], [9.491, 5.987, 22.918], [1.89, 2.607, 12.78], [0.627, 4.368, 17.33], [5.532, 0.73, 22.532], [4.282, 4.237, 20.95], [8.124, 5.984, 21.441], [5.637, 2.438, 19.229], [6.311, 8.973, 16.698], [4.282, 0.73, 20.945], [7.007, 4.232, 21.147], [7.463, 5.977, 17.151], [7.006, 0.732, 21.147], [3.1, 5.762, 19.29], [4.238, 5.99, 22.908], [8.266, 5.89, 19.109], [0.598, 4.732, 13.63], [5.536, 4.232, 22.535], [4.317, 0.737, 18.735], [7.006, 7.732, 21.15], [4.367, 4.186, 18.883], [1.755, 0.73, 21.143], [9.534, 0.732, 20.957], [9.494, 2.482, 22.912], [6.681, 9.482, 22.963], [1.752, 4.234, 21.138], [2.87, 9.48, 21.427], [4.239, 9.483, 22.9], [9.516, 0.79, 18.716], [2.103, 9.319, 17.252], [0.289, 0.73, 22.538], [9.533, 4.234, 20.958], [5.531, 7.731, 22.536], [0.382, 2.351, 18.695], [0.29, 4.231, 22.539], [0.169, 0.017, 17.199], [0.287, 7.729, 22.541], [0.679, 8.01, 17.896], [1.436, 5.977, 22.961], [8.812, 9.525, 19.369], [1.436, 2.484, 22.954], [8.472, 4.0, 17.174], [3.072, 2.591, 19.152], [6.937, 2.607, 17.734], [2.872, 5.982, 21.43], [8.122, 9.482, 21.439], [4.239, 2.482, 22.899], [9.774, 4.185, 18.862], [6.68, 2.481, 22.959], [5.185, 1.863, 16.887], [5.995, 4.567, 17.73], [8.124, 2.481, 21.438], [9.493, 7.667, 18.901], [2.871, 2.483, 21.425], [5.856, 7.038, 16.535], [8.2, 0.978, 17.125], [9.534, 7.729, 20.957], [0.269, 5.95, 19.175], [1.785, 6.15, 17.757], [9.408, 10.35, 15.52], [4.281, 7.73, 20.947], [8.435, 3.626, 14.033], [0.955, 6.291, 15.61], [8.611, 10.418, 13.023], [9.966, 4.396, 15.45], [10.136, 7.178, 15.538], [7.519, 9.432, 15.049], [5.097, 10.131, 15.594], [6.826, 3.267, 12.401], [4.15, 7.358, 14.335], [0.769, 2.666, 11.635], [10.112, 8.629, 15.234], [6.468, 1.885, 14.714], [9.822, 0.868, 12.796], [5.91, 3.796, 10.384], [2.084, 0.695, 13.804], [4.411, 5.696, 15.566], [8.914, 6.201, 15.77], [1.564, 5.944, 14.182]]}, "structure_after_r2SCAN": {"cell_angstrom": [10.5, 10.5, 28.0], "elements": "O O O O Si Si O Si Si Si Si O O Si O O O O Si O O O Si O O O Si Si O Si Si Si Si O O O O Si O O O Si O Si O O O O Si O O O O O O Si Si O Si O O O O O Si O O O O Si O O Hf O O O O O O O O O O O O O O Hf O Hf O Hf O O Hf O O O O O Hf Hf O Hf O O O O O Hf O Hf Hf Hf O Hf O Hf O Hf O O O O O O Hf Hf Hf O Hf O O O Hf Hf Hf O O O O Hf Hf O O O O Tm Be O O O O Be O O Be Tm Tm Tm O Be", "tags": "111001101011111101001001001001000101011101111011100000110100111010100101112111121122211222112212121121212222222112221212121211122212112121121112111111111111111111", "positions_angstrom": [[1.324, 3.153, 10.204], [1.866, 7.17, 13.012], [10.484, 0.913, 14.226], [1.158, 9.436, 7.114], [10.282, 9.322, 7.921], [6.932, 3.223, 13.956], [2.789, 0.652, 16.857], [3.871, 9.848, 6.429], [1.988, 3.557, 13.668], [7.702, 5.45, 6.38], [3.692, 0.258, 9.306], [6.051, 5.585, 10.874], [3.052, 4.747, 13.884], [8.528, 6.804, 11.614], [3.527, 9.319, 12.628], [3.995, 1.549, 14.169], [6.388, 6.367, 6.181], [10.419, 9.618, 9.491], [8.786, 3.986, 8.773], [4.925, 8.612, 6.259], [10.159, 4.748, 9.095], [4.45, 1.598, 8.75], [5.206, 7.167, 6.942], [0.67, 0.122, 11.915], [5.641, 7.363, 8.507], [8.546, 9.056, 5.341], [3.056, 8.189, 13.758], [4.771, 2.083, 7.237], [7.656, 3.997, 5.646], [1.182, 4.624, 9.661], [1.164, 9.407, 5.503], [3.706, 4.853, 7.837], [9.131, 0.048, 5.744], [4.832, 4.655, 8.921], [3.899, 6.18, 6.901], [8.028, 3.471, 10.135], [9.299, 10.493, 7.373], [8.536, 3.559, 11.961], [7.814, 7.614, 12.837], [1.636, 2.742, 15.058], [9.624, 7.906, 7.46], [1.112, 9.91, 10.54], [1.453, 5.762, 10.808], [7.548, 9.161, 13.259], [5.125, 7.907, 10.959], [0.422, 7.996, 5.094], [4.68, -0.104, 10.531], [7.732, 7.3, 10.265], [6.114, 6.972, 10.054], [3.931, 3.467, 7.005], [6.352, 2.299, 7.105], [4.395, 0.877, 6.194], [0.125, 0.099, 5.037], [2.744, 9.601, 5.244], [6.157, 9.69, 12.608], [4.896, 9.291, 11.696], [9.46, 7.758, 5.824], [10.051, 7.382, 11.596], [7.792, 2.586, 6.451], [8.871, 6.288, 5.604], [9.735, 2.414, 11.854], [6.209, 4.422, 14.715], [8.711, 5.198, 11.883], [8.246, 1.367, 5.461], [5.15, 1.073, 15.143], [8.867, 2.793, 7.662], [2.347, 9.172, 14.838], [2.251, 5.004, 8.536], [7.91, 5.144, 7.986], [1.133, 7.158, 11.497], [3.472, 9.816, 8.017], [1.784, 8.438, 10.759], [1.978, 2.493, 17.117], [3.096, 7.367, 16.816], [1.442, 9.29, 22.686], [2.22, 0.419, 9.918], [8.014, 7.748, 17.272], [8.366, 2.326, 19.027], [5.743, 9.76, 18.101], [6.684, 5.792, 22.689], [2.917, 9.561, 18.86], [3.266, 4.211, 16.875], [1.756, 7.54, 20.869], [9.5, 9.295, 22.636], [9.496, 5.799, 22.644], [1.987, 2.438, 12.52], [0.682, 4.17, 17.08], [5.537, 0.542, 22.257], [4.287, 4.049, 20.676], [8.129, 5.795, 21.167], [5.666, 2.248, 18.978], [6.314, 8.761, 16.512], [4.286, 0.542, 20.671], [7.012, 4.044, 20.873], [7.507, 5.77, 16.846], [7.011, 0.543, 20.873], [3.127, 5.566, 19.032], [4.242, 5.802, 22.634], [8.289, 5.683, 18.817], [0.721, 4.569, 13.374], [5.541, 4.044, 22.261], [4.334, 0.558, 18.476], [7.011, 7.544, 20.875], [4.412, 3.997, 18.623], [1.76, 0.542, 20.869], [9.539, 0.544, 20.683], [9.498, 2.293, 22.638], [6.685, 9.294, 22.689], [1.757, 4.046, 20.863], [2.874, 9.291, 21.153], [4.244, 9.295, 22.626], [9.524, 0.595, 18.47], [2.107, 9.128, 17.017], [0.294, 0.542, 22.264], [9.538, 4.046, 20.684], [5.536, 7.543, 22.261], [0.393, 2.159, 18.419], [0.295, 4.043, 22.264], [0.186, -0.198, 16.999], [0.292, 7.541, 22.267], [0.686, 7.797, 17.617], [1.441, 5.788, 22.687], [8.823, 9.322, 19.102], [1.441, 2.296, 22.68], [8.52, 3.786, 16.871], [3.093, 2.411, 18.881], [6.964, 2.419, 17.466], [2.877, 5.794, 21.156], [8.127, 9.294, 21.165], [4.244, 2.294, 22.625], [9.791, 3.988, 18.588], [6.685, 2.293, 22.685], [5.159, 1.697, 16.676], [6.046, 4.381, 17.503], [8.129, 2.293, 21.163], [9.501, 7.465, 18.631], [2.876, 2.295, 21.151], [5.877, 6.837, 16.321], [8.206, 0.76, 16.895], [9.539, 7.54, 20.683], [0.285, 5.753, 18.916], [1.819, 5.97, 17.521], [9.419, 10.159, 15.32], [4.286, 7.542, 20.673], [8.55, 3.469, 13.807], [1.077, 6.107, 15.363], [8.692, 10.247, 12.979], [10.074, 4.227, 15.197], [10.264, 7.023, 15.322], [7.556, 9.2, 14.906], [5.177, 9.983, 15.376], [6.863, 3.12, 12.28], [4.218, 7.23, 14.152], [0.797, 2.562, 11.463], [10.199, 8.469, 14.988], [6.605, 1.783, 14.641], [9.892, 0.721, 12.724], [5.816, 3.672, 10.362], [2.112, 0.621, 13.774], [4.456, 5.526, 15.362], [9.054, 6.041, 15.576], [1.677, 5.787, 13.936]]}, "notes_on_the_results": {"known_limit": "Where our DFT code holds a lanthanide's 4f shell in the core, it uses pslibrary's PAW files with an added f projector. That projector was set by agreement with VASP, so a repeat in VASP isn't wholly independent. "}, "run_times": ["melt and quench of 2 cells with the learned potential PET-MAD, 64 runs (162 atoms): 2,083 to 5,245 s each on 4 vCPUs (AMD EPYC, Intel Xeon).", "r²SCAN relaxation in our DFT code, 128 runs (162 atoms): 116 to 1,040 s each on 16 vCPUs (AMD EPYC, Intel Xeon).", "HSE06 single point in our DFT code, 4 runs (162 atoms): 441 to 1,067 s each on 16 vCPUs (AMD EPYC, Intel Xeon)."]}